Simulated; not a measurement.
{"formula": "Ba2YAlS5", "space_group": "Cmc2_1", "property": "band gap under pressure", "method": {"name": "r²SCAN+rVV10, from cells of slightly less and more volume with the shape and atoms relaxed, at 0 K", "program": "dft", "known_error": "In our tests of r²SCAN on nine mostly stiff crystals without moments, the gap's dE/d ln V was on average 1.0 eV from the measured one and its dE/dP 7 meV per GPa, though a soft crystal's error per GPa can be many times that."}, "notes": ["The remaining notes are on the crystal's structure and ground state.", "The gap in r²SCAN+rVV10 is typically 20 to 30% too narrow, by our tests."], "structure": {"cell": {"a": 4.031, "b": 17.928, "c": 12.94}, "sites": [["Ba", "4a", 0, 0.1174, 0], ["Ba", "4a", 0, 0.1299, 0.3568], ["Y", "4a", 0, 0.2037, 0.6562], ["Al", "4a", 0, 0.4431, 0.258], ["S", "4a", 0, 0.042, 0.6654], ["S", "4a", 0, 0.2963, 0.0182], ["S", "4a", 0, 0.3196, 0.3042], ["S", "4a", 0, 0.349, 0.6761], ["S", "4a", 0, 0.498, 0.9069]], "relaxed_in": "r²SCAN+rVV10", "starting_structure": "a calculated one from the Alexandria database"}, "values": {"gap_slope_with_pressure_meV_per_GPa": -68.9, "gap_slope_with_log_volume_eV": 3.19, "least_direct_gap_slope_with_log_volume_eV": 1.62, "hydrostatic_bulk_modulus_GPa": 46.3}, "ground_state": {"method": "r²SCAN+rVV10", "program": "dft", "energy_above_hull_meV_per_atom": 24, "band_gap_eV": 2.43, "magnetic_order": "none"}, "notes_on_the_results": {"notes": ["With 2% less and more volume (steps of 0.02 in ln V), and the shape and atoms relaxed, the pressure changes by +0.97 and −0.88 GPa, which is a bulk modulus of 46.3 GPa. Each 1% of volume changes a by 0.20%, b by 0.43% and c by 0.37%.", "The r²SCAN+rVV10 gap changes by −66 meV when squeezed and by +61 meV when stretched, so dE/d ln V is 3.19 eV and dE/dP is −68.9 meV per GPa.", "The least direct gap changes by −34 meV when squeezed and by +31 meV when stretched, so its dE/d ln V is 1.62 eV and its dE/dP is −35.0 meV per GPa."]}, "run_times": {"this_property": ["r²SCAN+rVV10 relaxation in a fixed cell, 8 runs (18 atoms, 120 k-points): from 23 s (3 steps) to 52 s (6 steps) on 16 vCPUs (AMD EPYC), summing to 4.4 min.", "r²SCAN+rVV10 single point with band energies, 3 runs (18 atoms, bands at 55 k-points): from 18 s (20 k-points) to 21 s (24 k-points) on 16 vCPUs (AMD EPYC), summing to 57 s.", "Together these used 85 vCPU-minutes."]}}